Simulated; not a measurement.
{"formula": "LaInO3", "space_group": "Pnma", "property": "orbital make-up of the electronic states", "method": {"name": "r²SCAN, with Löwdin's projections of the states", "program": "our DFT code", "known_error": "In our tests on 61 crystals, our DFT code and VASP agreed within 0.05 eV on a centre and 1 point on a share nine times in ten, but another choice of orbitals often changes a share by 10 to 60% of itself, and typically moves a centre by 0.1 eV, or by 0.3 for an early metal's d and 0.7 for a metal's p."}, "notes": ["Our DFT code projects the states on free atoms' orbitals, made orthogonal by Löwdin's method, and our own script averages over energy, so counts and shares are approximate.", "A shell's centre is the mean energy of the middle 80% of its filled states, over all its element's atoms, and its marks are the means around their 10% and 90% points. Its count includes its share of the bonds, so a formally empty shell has one too.", "What a shell has below the lowest energy that is counted, as in the 2s bands of N, O and F, is left out, so its count can be short.", "Energies are from the valence-band top, and states are counted down to −12 eV, or −17 for In 5s. A shell may have gaps between its marks, so its centre is a mean and needn't be a level. Weight in a distant band can pull a mark far out, and the centre too.", "The shares of the highest filled and the lowest empty state are means over any states that are degenerate with them. Those within 0.3 eV can differ, since a flatter band nearby can outweigh that state.", "The d shell of La is wide enough to take in part of the neighbours' states, so its weight in the filled states can be too high.", "The f shell of La is empty in the free atom, so its count is mixed in from other states, and its weight in the filled states depends much on the projection.", "These states are calculated without spin–orbit coupling, which would split In 5p.", "The remaining notes are on the crystal's structure and ground state.", "The gap in r²SCAN is typically 20 to 30% too narrow, by our tests."], "caution": "Some of these results are doubtful; see the notes after them.", "values": {"filled_shells": {"La 5d": {"electrons_per_atom": 1.1, "centre_eV": -2.12, "lower_mark_eV": -4.2, "upper_mark_eV": -0.8}, "La 4f": {"electrons_per_atom": 0.2, "centre_eV": -1.32, "lower_mark_eV": -3.2, "upper_mark_eV": -0.4}, "In 5s": {"electrons_per_atom": 0.5, "centre_eV": -4.7, "lower_mark_eV": -6.2, "upper_mark_eV": -2.6}, "In 5p": {"electrons_per_atom": 0.7, "centre_eV": -2.67, "lower_mark_eV": -4.0, "upper_mark_eV": -1.3}, "O 2p": {"electrons_per_atom": 4.9, "centre_eV": -1.52, "lower_mark_eV": -3.7, "upper_mark_eV": -0.4}}, "shares_within_0.3_eV_of_the_valence_band_top_percent": {"O 2p": 92, "La 5d": 1, "La 4f": 1, "the rest": 6}, "shares_within_0.3_eV_of_the_conduction_band_bottom_percent": {"In 5s": 35, "O 2p": 17, "La 4f": 2, "La 5d": 1, "In 5p": 1, "the rest": 44}, "shares_of_the_highest_filled_state_percent": {"O 2p": 93, "La 4f": 1, "the rest": 6}, "shares_of_the_lowest_empty_state_percent": {"In 5s": 34, "O 2p": 16, "La 4f": 1, "the rest": 49}}, "structure": {"cell": {"a": 5.949, "b": 8.252, "c": 5.734}, "sites": [["La", "4c", 0.0533, 0.25, 0.4845], ["In", "4a", 0, 0, 0], ["O", "4c", 0.4552, 0.25, 0.6129], ["O", "8d", 0.1984, 0.5598, 0.6961]], "relaxed_in": "r²SCAN", "starting_structure": "a measured one from the Crystallography Open Database"}, "ground_state": {"method": "r²SCAN", "program": "our DFT code", "energy_above_hull_meV_per_atom": 0, "magnetic_order": "none"}, "notes_on_the_results": {"notes": ["The rest of the states lies in shells that aren't named, such as most elements' outer s, or in no orbital, as between the atoms. At the conduction-band bottom it is so large that the named shells are a poor description. Most metals' empty p shells aren't projected on, so their neighbours' counts and shares take in part of that weight.", "The remaining notes are on the crystal's structure and ground state.", "Only estimates put some other structures of this formula higher, so one may still be lower. They rest partly on a stored DFT result in our DFT code's r²SCAN, and partly on structures that a learned potential relaxed, and DFT didn't."]}, "run_times": {"this_property": ["Our DFT code, r²SCAN single point with density of states (20 atoms, 75 k-points, 700-point k-mesh for the density of states): 35 s on 16 vCPUs (AMD EPYC)."]}}